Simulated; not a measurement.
{"title": "On MgF₂(110), one Mg atom takes 2 OCH₃ in exchange for the surface's halide", "sort": "ligand exchange", "process": "A model of a step in thermal atomic layer etching. Materials and reagents are varied systematically, so this pair needn't be a known or workable etch.", "surface": "MgF₂(110). The reacting atom is one of the top Mg atoms, chosen for its low coordination. It starts with 5 F as neighbours, of which no F is terminal.", "notation": "Each energy is that of its equation's right side less the left, so it's negative where energy is released. What isn't in square brackets is a gas.", "series": [{"series": "On fluorides and fluorinated surfaces, a metal atom takes 2 OCH₃ in exchange for the surface's halide", "what_changes": "the surface", "here": "MgF₂(110)"}, {"series": "On the (110) face of a rutile difluoride, a metal atom takes 2 OCH₃ in exchange for the surface's halide", "what_changes": "the compound", "here": "MgF₂"}, {"series": "On MgF₂(110), one Mg atom takes 2 of an anionic ligand in exchange for the surface's halide", "what_changes": "the ligand", "here": "OCH₃"}, {"series": "On MgF₂(110), one Mg atom takes one OCH₃ after another", "what_changes": "their number", "here": 2}, {"series": "On fluorides and fluorinated surfaces, a metal atom takes as many OCH₃ as its valence", "what_changes": "the surface", "here": "MgF₂(110)"}], "method": {"slab": "The slab was cut from the crystal, at r²SCAN+rVV10's lattice, as a stoichiometric and nonpolar one whose ending the learned potential PET-MAD chose. Both its sides were relaxed in r²SCAN+rVV10 before its lowest atoms were held. For this record DFT relaxed all but the 40 held atoms of the slab's 144 (Mg₄₈F₉₆), in a periodic cell of 13.02 by 13.78 Å at 62° (1.58 nm²) that is 30 Å high.", "dft": "Plane-wave PAW DFT in our DFT code, with a cutoff of 570 eV (around which the plane waves fade out), the Γ point alone, Gaussian smearing of 0.02 eV and a dipole correction. Each gas is one molecule in a box, at the same cutoff. Structures were converged on r²SCAN+rVV10's own forces, to 0.03 eV/Å unless a doubt says otherwise, by our optimiser, in which a learned potential only chooses the next point. Each energy is then a single point with a search for lower electronic states, magnetic ones included. The values in HSE06-D3(BJ), rev-vdW-DF2, RPBE and ωB97M-V are such single points on r²SCAN+rVV10's structures, and not those methods' own minima or saddles. RPBE has no dispersion term, so can put a state that dispersion binds, as it does a large adsorbed molecule, far too high.", "search": "Each changed surface was searched with the potential PET-MAD-S 1.6, learned from r²SCAN without spin, with D3(BJ) added, in 144 to 528 relaxations from random starts, short hot dynamics, ligands placed anew and hops of anions. Only forms in which every ligand is whole and bonded to the reacting atom, and no other metal atom has moved by over 1.6 Å, were counted. Those counts include a deeper search, from new starts and with more moves of anions, for the surface with 2 OCH₃ on its Mg atom and 2 F fewer and the surface without its Mg atom and 2 F. The vacancy was also searched without the limit on moves. Molecules' shapes and spins were searched with the learned potential OrbMol-v2. DFT relaxed the lowest one or few of each, and its own lowest is given. A lower form may exist.", "crystal": "The bulk crystal is MgF₂ in the space group P4_2/mnm, relaxed in r²SCAN+rVV10, with a 5×5×7 mesh of k-points."}, "known_errors": ["This sort missed our check against the temperatures at which chlorosilanes and TiCl₄ begin to etch fluoride powders, which tests only an order. Over 17 cases, the energy of an atom's whole removal from one flat face in r²SCAN+rVV10 put 28 of 38 like pairs (74%) in the measured order, where the mark was 75% and chance gives 50%. Those cases rest on seven slabs, and no other ligand or sort of surface was tested.", "A search with twice the effort and another seed led DFT to a form of one of the changed surfaces over 0.1 eV lower in 11 of 46 repeated cases (by up to 1.33 eV). Those repeats were made without any deeper search. On halides, slabs with 1.5 to 2.1 times the atoms changed 12 cases' energies by 0.076 eV on average (2.1% of their mean size), and by at most 0.22. VASP, on the same structures and where it found the same total moments, changed 26 cases' energies by 0.035 eV on average (1.3% of their mean size), and by at most 0.18. A finer k-mesh changed 24 cases' energies by 0.007 eV on average (0.2% of their mean size), and by at most 0.08.", "With two or more ligands on the atom, one search alone can miss a far lower form. ", "Molecules and crystals passed our check of the changes between like cases, against measured or tabulated enthalpies, which include the vibrations that these energies lack. r²SCAN+rVV10's mean errors, with their shares of the enthalpies' mean size, were 0.17 eV (5%) for 19 sublimations of halides, 0.10 eV (9%) for 13 gaseous dimers and adducts, 0.31 eV (33%) for 9 gas reactions that each exchange two to four F for Cl (half of it from InF₃ alone) and 0.33 eV (35%) for 4 reactions that form gaseous acetylacetonates. In the first two groups its values mostly lie above the enthalpies. On r²SCAN+rVV10's structures the four shares were 4, 8, 50 and 52% in HSE06-D3(BJ); 11, 10, 39 and 46% in rev-vdW-DF2; 43, 42, 41 and 53% in RPBE; 4, 5, 35 and 24% in ωB97M-V.", "Energies are electronic ones, extrapolated to no smearing, with no zero-point, thermal or entropy terms and no spin–orbit coupling. They hold for this slab and coverage, and the slab's size wasn't varied for this case.", "These are differences between minima. No barrier was calculated, nor any decomposition of the ligands, and each gas is the one written molecule, though some would condense or form larger ones."], "values": [{"quantity": "energy to take up the last ligand from its acid", "definition": "[the surface with 1 OCH₃ on its Mg atom and 1 F fewer] + CH₃OH → [the surface with 2 OCH₃ on its Mg atom and 2 F fewer] + HF", "eV": {"r²SCAN+rVV10": 0.7, "HSE06-D3(BJ)": 0.64, "rev-vdW-DF2": 0.68, "ωB97M-V": 0.66}}, {"quantity": "energy for the atom to leave with its ligands", "definition": "[the surface with 2 OCH₃ on its Mg atom and 2 F fewer] → [the surface without its Mg atom and 2 F] + Mg(OCH₃)₂", "eV": {"r²SCAN+rVV10": 6.2, "HSE06-D3(BJ)": 6.02, "rev-vdW-DF2": 5.47, "RPBE": 3.84, "ωB97M-V": 6.03}, "agreement": "The 4 methods with dispersion agree on the sign, and span 0.73 eV, or 12% of r²SCAN+rVV10's value. RPBE, without dispersion, has the same sign as r²SCAN+rVV10."}, {"quantity": "energy for the atom to leave as its plain halide", "definition": "[the starting surface] → [the surface without its Mg atom and 2 F] + MgF₂", "eV": {"r²SCAN+rVV10": 6.21, "HSE06-D3(BJ)": 5.95, "rev-vdW-DF2": 5.42, "RPBE": 4.37, "ωB97M-V": 5.95}, "agreement": "The 4 methods with dispersion agree on the sign, and span 0.79 eV, or 13% of r²SCAN+rVV10's value. RPBE, without dispersion, has the same sign as r²SCAN+rVV10."}, {"quantity": "energy of the whole removal from this site", "definition": "[the starting surface] + 2 CH₃OH → [the surface without its Mg atom and 2 F] + Mg(OCH₃)₂ + 2 HF", "eV": {"r²SCAN+rVV10": 7.56, "HSE06-D3(BJ)": 7.25, "rev-vdW-DF2": 6.78, "RPBE": 5.81, "ωB97M-V": 7.29}, "agreement": "The 4 methods with dispersion agree on the sign, and span 0.78 eV, or 10% of r²SCAN+rVV10's value. RPBE, without dispersion, has the same sign as r²SCAN+rVV10."}, {"quantity": "energy of the vacancy's healing", "definition": "[the surface without its Mg atom and 2 F] → [the surface without its Mg atom and 2 F, with its other metal atoms free to change sites]", "eV": {"HSE06-D3(BJ)": -0.99, "rev-vdW-DF2": -1.0, "RPBE": -0.99, "ωB97M-V": -1.03}}, {"quantity": "energy of the whole removal from the bulk crystal", "definition": "[one Mg atom's share of the bulk crystal] + 2 CH₃OH → Mg(OCH₃)₂ + 2 HF", "eV": {"r²SCAN+rVV10": 5.72, "HSE06-D3(BJ)": 5.54, "rev-vdW-DF2": 5.17, "RPBE": 4.48, "ωB97M-V": 5.51}, "agreement": "The 4 methods with dispersion agree on the sign, and span 0.55 eV, or 10% of r²SCAN+rVV10's value. RPBE, without dispersion, has the same sign as r²SCAN+rVV10."}, {"quantity": "energy to take up the last ligand from another reagent", "definition": "[the surface with 1 OCH₃ on its Mg atom and 1 F fewer] + Si(CH₃)₃(OCH₃) → [the surface with 2 OCH₃ on its Mg atom and 2 F fewer] + SiF(CH₃)₃", "eV": {"r²SCAN+rVV10": 0.15, "HSE06-D3(BJ)": 0.13, "rev-vdW-DF2": 0.18, "RPBE": 0.43, "ωB97M-V": 0.14}, "agreement": "The 4 methods with dispersion agree on the sign, and span 0.05 eV, or 33% of r²SCAN+rVV10's value. RPBE, without dispersion, has the same sign as r²SCAN+rVV10."}, {"quantity": "energy of the whole removal from this site by that reagent", "definition": "[the starting surface] + 2 Si(CH₃)₃(OCH₃) → [the surface without its Mg atom and 2 F] + Mg(OCH₃)₂ + 2 SiF(CH₃)₃", "eV": {"r²SCAN+rVV10": 6.46, "HSE06-D3(BJ)": 6.24, "rev-vdW-DF2": 5.77, "RPBE": 4.58, "ωB97M-V": 6.26}, "agreement": "The 4 methods with dispersion agree on the sign, and span 0.69 eV, or 11% of r²SCAN+rVV10's value. RPBE, without dispersion, has the same sign as r²SCAN+rVV10."}], "notes": ["In the search for the surface with 2 OCH₃ on its Mg atom and 2 F fewer, the learned potential met a form 0.14 eV below its own lowest, in which a ligand was no longer bonded to the reacting atom, and which DFT didn't calculate. That form was passed over, so the state may be metastable.", "The energies of leaving and removal are to the vacancy at the atom's own site. Adding the energy of healing gives them once its neighbours have moved."], "states": {"about": "All of these are r²SCAN+rVV10's, unless a key names another method. An atom's number is its place in the cell, and a bonded neighbour is any atom within about 1.3 times the sum of the covalent radii. A slab's gap and edges are those of the whole thin slab at its k-points, surface states and underside included, so they aren't the material's own. Where a molecule has no bound empty level, its LUMO is a state of its box. The dipole is the whole cell's, and is positive where its positive end is on top. Numbers differ from state to state. Positions are those of the reacting atom, its ligands and their bonded neighbours, or of the atoms around a vacancy, with the vacuum along +z.", "each": [{"state": "the starting surface", "formula": "Mg₄₈F₉₆", "bonded_neighbours_Å": {"Mg47": "F111 1.91, F96 1.96, F128 1.96, F121 1.96, F118 1.96"}, "bonds_that_tie_it_to_the_surface_Å": {"Mg47": [1.91, 1.96, 1.96, 1.96, 1.96]}, "bader_charges_e": {"Mg47": 1.8}, "gap_eV": {"r²SCAN+rVV10": 6.8, "HSE06-D3(BJ)": 8.13}, "band_edges_from_the_vacuum_eV": {"r²SCAN+rVV10": {"highest_filled": -9.19, "lowest_empty": -2.39}, "HSE06-D3(BJ)": {"highest_filled": -10.33, "lowest_empty": -2.2}}, "dipole_e_Å": 0.01, "positions_Å": "Mg47 3.25 3.04 13.72; F96 2.03 4.55 13.90; F111 3.25 3.04 11.81; F118 4.48 1.52 13.90; F121 4.49 4.55 13.90; F128 2.03 1.52 13.91"}, {"state": "the surface with 1 OCH₃ on its Mg atom and 1 F fewer", "formula": "Mg₄₈CH₃OF₉₅", "bonded_neighbours_Å": {"Mg47": "F111 1.91, F121 1.96, F118 1.97, F96 1.98, O144 2.02"}, "bonds_that_tie_it_to_the_surface_Å": {"Mg47": [1.91, 1.96, 1.97, 1.98]}, "ligands'_bonds_to_metal_atoms_Å": ["OCH₃: O144–Mg20 2.10, O144–Mg46 2.02, O144–Mg47 2.02"], "rise_from_its_starting_place_Å": 0.0, "bader_charges_e": {"Mg47": 1.79, "O144": -1.39, "sum over the ligands": -0.86}, "gap_eV": {"r²SCAN+rVV10": 6.2, "HSE06-D3(BJ)": 7.29}, "dipole_e_Å": 0.18}, {"state": "the surface with 2 OCH₃ on its Mg atom and 2 F fewer", "formula": "Mg₄₈C₂H₆O₂F₉₄", "other_starts_relaxed_by_dft_lie_higher_by_eV": [0.0], "bonded_neighbours_Å": {"Mg47": "F111 1.92, F118 1.99, F96 1.99, O143 2.02, O148 2.02"}, "bonds_that_tie_it_to_the_surface_Å": {"Mg47": [1.92, 1.99, 1.99]}, "ligands'_bonds_to_metal_atoms_Å": ["OCH₃: O143–Mg20 2.11, O143–Mg46 2.02, O143–Mg47 2.02", "OCH₃: O148–Mg36 2.11, O148–Mg47 2.02, O148–Mg48 2.02"], "rise_from_its_starting_place_Å": 0.02, "bader_charges_e": {"Mg47": 1.78, "O143": -1.38, "O148": -1.38, "sum over the ligands": -1.72}, "gap_eV": {"r²SCAN+rVV10": 6.15, "HSE06-D3(BJ)": 7.23}, "band_edges_from_the_vacuum_eV": {"r²SCAN+rVV10": {"highest_filled": -8.17, "lowest_empty": -2.02}, "HSE06-D3(BJ)": {"highest_filled": -9.04, "lowest_empty": -1.81}}, "dipole_e_Å": 0.32, "positions_Å": "Mg20 0.01 1.52 13.96; Mg36 6.50 4.55 13.96; Mg46 3.28 0.02 13.73; Mg47 3.26 3.04 13.74; Mg48 3.23 6.06 13.73; F96 1.96 4.55 13.77; F111 3.25 3.04 11.82; F118 4.55 1.52 13.77; O143 2.08 1.51 14.36; C144 2.24 1.45 15.80; H145 3.30 1.53 16.07; H146 1.69 2.26 16.27; H147 1.84 0.51 16.18; O148 4.43 4.56 14.35; C149 4.27 4.62 15.80; H150 4.71 5.54 16.19; H151 3.20 4.59 16.07; H152 4.79 3.78 16.27"}, {"state": "CH₃OH", "formula": "CH₄O", "bonded_neighbours_Å": {"H1": "O2 0.96"}, "bader_charges_e": {"H1": 0.56, "O2": -1.11}}, {"state": "HF", "formula": "HF", "bonded_neighbours_Å": {"H1": "F2 0.92"}, "bader_charges_e": {"H1": 0.72, "F2": -0.72}}, {"state": "the surface without its Mg atom and 2 F", "formula": "Mg₄₇F₉₄", "other_starts_relaxed_by_dft_lie_higher_by_eV": [0.09, 0.3], "bonded_neighbours_Å": {"F109": "Mg31 1.88, Mg29 1.89", "F94": "Mg47 1.87, Mg22 1.88", "F116": "Mg46 1.85, Mg34 1.88", "F125": "Mg20 1.86, Mg46 1.88", "Mg47": "F94 1.87, F131 1.89, F112 1.94, F97 2.03, F121 2.07", "Mg36": "F130 1.87, F131 1.88, F117 1.92, F119 2.04, F118 2.06", "Mg22": "F94 1.88, F127 1.89, F96 1.94, F126 1.98, F95 2.09", "Mg20": "F125 1.86, F133 1.90, F124 1.94, F126 1.99, F93 2.02"}, "gap_eV": {"r²SCAN+rVV10": 6.23, "HSE06-D3(BJ)": 7.53}, "dipole_e_Å": 0.28, "positions_Å": "Mg20 -0.02 1.34 13.72; Mg22 0.05 4.73 13.71; Mg36 6.48 4.38 13.76; Mg47 3.29 5.99 13.79; F94 1.91 4.73 13.98; F109 3.29 3.06 11.81; F116 4.62 1.34 13.96; F125 1.82 1.34 13.99"}, {"state": "Mg(OCH₃)₂", "formula": "MgC₂H₆O₂", "bonded_neighbours_Å": {"Mg1": "O2 1.76, O7 1.76"}, "bader_charges_e": {"Mg1": 1.77, "O2": -1.46, "O7": -1.46}, "homo_lumo_gap_eV": {"r²SCAN+rVV10": 4.56, "HSE06-D3(BJ)": 5.26}, "positions_Å": "Mg1 9.48 8.99 8.02; O2 10.92 8.04 7.71; C3 12.06 7.29 7.46; H4 12.92 7.66 8.04; H5 12.35 7.33 6.40; H6 11.92 6.24 7.73; O7 8.03 9.94 8.32; C8 6.90 10.68 8.57; H9 6.09 10.43 7.87; H10 6.52 10.52 9.59; H11 7.09 11.76 8.47"}, {"state": "MgF₂", "formula": "MgF₂", "bonded_neighbours_Å": {"Mg1": "F3 1.74, F2 1.74"}, "bader_charges_e": {"Mg1": 1.78, "F3": -0.89}}, {"state": "the surface without its Mg atom and 2 F, with its other metal atoms free to change sites", "formula": "Mg₄₇F₉₄", "bonded_neighbours_Å": {"Mg22": "F95 1.91, F110 1.92, F120 1.97, F117 1.98, F127 1.99", "F110": "Mg22 1.92, Mg29 1.98, Mg31 1.99", "F117": "Mg46 1.95, Mg22 1.98, Mg34 2.05", "F95": "Mg22 1.91, Mg47 1.91", "F127": "Mg46 1.99, Mg22 1.99, Mg20 2.01", "F120": "Mg22 1.97, Mg47 1.97, Mg36 1.98", "Mg20": "F94 1.87, F133 1.90, F126 1.96, F93 2.01, F127 2.01", "Mg24": "F97 1.87, F128 1.90, F100 1.96, F99 2.01, F98 2.01"}, "gap_eV": {"r²SCAN+rVV10": 6.66, "HSE06-D3(BJ)": 7.96}, "dipole_e_Å": 0.46}, {"state": "Si(CH₃)₃(OCH₃)", "formula": "SiC₄H₁₂O", "bonded_neighbours_Å": {"Si1": "O14 1.65, C6 1.86, C10 1.87, C2 1.87"}, "bader_charges_e": {"Si1": 3.05, "C10": -0.73, "O14": -1.42}}, {"state": "SiF(CH₃)₃", "formula": "SiC₃H₉F", "bonded_neighbours_Å": {"Si1": "F2 1.61, C11 1.86, C3 1.86, C7 1.86"}, "bader_charges_e": {"Si1": 3.06, "F2": -0.88, "C11": -0.75}}]}, "run_times": ["r²SCAN+rVV10 relaxation in our DFT code, with the learned potential PET-MAD choosing the steps, 8 runs (141 to 152 atoms): 34 to 219 s each on 16 vCPUs (AMD EPYC, Intel Xeon).", "r²SCAN+rVV10 single point in our DFT code, with a search for lower electronic states, 8 runs (141 to 152 atoms): 56 to 207 s each on 16 vCPUs (AMD EPYC, Intel Xeon).", "search for low forms with the learned potential PET-MAD and D3(BJ), 7 runs (141 to 152 atoms): 1,859 to 3,923 s each on 16 vCPUs (AMD EPYC, Intel Xeon).", "search for low forms with the learned potential PET-MAD and D3(BJ) (144 atoms): 3,133 s on 32 vCPUs (AMD EPYC).", "rev-vdW-DF2 single point in our DFT code, with a search for lower electronic states, 5 runs (141 to 152 atoms): 37 to 99 s each on 16 vCPUs (AMD EPYC).", "RPBE single point in our DFT code, with a search for lower electronic states, 5 runs (141 to 152 atoms): 31 to 139 s each on 16 vCPUs (AMD EPYC, Intel Xeon).", "HSE06-D3(BJ) single point in our DFT code, with a search for lower electronic states (144 atoms): 17 s on one H100.", "ωB97M-V single point in our DFT code, with a search for lower electronic states, 3 runs (141 to 144 atoms): 32 to 34 s each on one H200.", "HSE06-D3(BJ) single point in our DFT code, with a search for lower electronic states, 2 runs (148 to 152 atoms): 395 to 572 s each on 16 vCPUs (AMD EPYC, Intel Xeon 6975P-C).", "ωB97M-V single point in our DFT code, with a search for lower electronic states, 2 runs (148 to 152 atoms): 1,639 to 1,831 s each on 16 vCPUs (Intel Xeon, Intel Xeon 6975P-C).", "search for a molecule's low forms with the learned potential OrbMol-v2, 6 runs (2 to 18 atoms): 9 to 34 s each on 8 vCPUs (AMD EPYC, Intel Xeon).", "r²SCAN+rVV10 relaxation of a molecule in our DFT code, with the learned potential OrbMol-v2 choosing the steps, 6 runs (2 to 18 atoms): 12 to 74 s each on 16 vCPUs (AMD EPYC, Intel Xeon).", "r²SCAN+rVV10 single point of a molecule in our DFT code, with a search for lower electronic states, 6 runs (2 to 18 atoms): 31 to 72 s each on 8 vCPUs (AMD EPYC, Intel Xeon).", "rev-vdW-DF2 single point of a molecule in our DFT code, with a search for lower electronic states, 6 runs (2 to 18 atoms): 17 to 96 s each on 8 vCPUs (AMD EPYC, Intel Xeon).", "RPBE single point of a molecule in our DFT code, with a search for lower electronic states, 6 runs (2 to 18 atoms): 9 to 58 s each on 8 vCPUs (AMD EPYC, Intel Xeon).", "HSE06-D3(BJ) single point of a molecule in our DFT code, with a search for lower electronic states, 4 runs (2 to 14 atoms): 19 to 38 s each on 8 vCPUs (AMD EPYC).", "ωB97M-V single point of a molecule in our DFT code, with a search for lower electronic states, 3 runs (2 to 6 atoms): 62 to 80 s each on 8 vCPUs (AMD EPYC).", "HSE06-D3(BJ) single point in our DFT code, with a search for lower electronic states, 2 runs (141 atoms): 14 to 17 s each on one H200.", "HSE06-D3(BJ) single point of a molecule in our DFT code, with a search for lower electronic states (11 atoms): 80 s on 16 vCPUs (Intel Xeon).", "ωB97M-V single point of a molecule in our DFT code, with a search for lower electronic states (11 atoms): 69 s on 16 vCPUs (AMD EPYC).", "HSE06-D3(BJ) single point of a molecule in our DFT code, with a search for lower electronic states (18 atoms): 10 s on one H200.", "ωB97M-V single point of a molecule in our DFT code, with a search for lower electronic states, 2 runs (14 to 18 atoms): 18 to 20 s each on one H200.", "a run of our DFT code that needed more memory (14 atoms): 55 s on 8 vCPUs (AMD EPYC).", "r²SCAN+rVV10 single point of the bulk crystal in our DFT code, with a search for lower electronic states (6 atoms): 4 s on 16 vCPUs (AMD EPYC).", "rev-vdW-DF2 single point of the bulk crystal in our DFT code, with a search for lower electronic states (6 atoms): 4 s on 16 vCPUs (AMD EPYC).", "RPBE single point of the bulk crystal in our DFT code, with a search for lower electronic states (6 atoms): 3 s on 16 vCPUs (AMD EPYC).", "HSE06-D3(BJ) single point of the bulk crystal in our DFT code, with a search for lower electronic states (6 atoms): 53 s on 16 vCPUs (AMD EPYC).", "ωB97M-V single point of the bulk crystal in our DFT code, with a search for lower electronic states (6 atoms): 18 s on one H200."]}